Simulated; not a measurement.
{"formula": "Ag10Si3S11", "space_group": "P-1", "property": "Bader charges", "method": {"name": "r²SCAN, with Bader's analysis of the density", "program": "our DFT code", "known_error": "In our tests on over 100 crystals, our DFT code's and VASP's mean charges of an element differed by 0.01 e in the median, and by about 0.3 e at most, in perchlorates, where our DFT code's match a calculation with all the electrons."}, "notes": ["Sites are numbered by element in the order of the structure's list, and are given only where an element's atoms differ by 0.05 e or more.", "A Bader charge is not an oxidation state: in a salt it's usually smaller, and in an alloy it also counts how the atoms share the space.", "Our own script averages the atoms' charges, and gives any maximum of the density on a bond between two like atoms of a non-metal or metalloid to those atoms.", "The remaining notes are on the crystal's structure and ground state.", "r²SCAN puts Cu's and Ag's filled d levels too high, so such a compound's gap is typically 0.6 to 1.1 eV too narrow, and can close."], "caution": "The crystal's structure or ground state is in some doubt; see the notes after the results.", "values": {"mean_charges_e": {"Ag": 0.43, "Si": 2.66, "S": -1.12}, "charges_of_unlike_sites_e": {"Ag1": 0.42, "Ag2": 0.46, "Ag3": 0.45, "Ag4": 0.42, "Ag5": 0.42, "Ag6": 0.45, "Ag7": 0.45, "Ag8": 0.37, "Ag9": 0.45, "Ag10": 0.42, "S1": -1.1, "S2": -1.05, "S3": -1.08, "S4": -1.08, "S5": -1.11, "S6": -1.1, "S7": -1.12, "S8": -1.15, "S9": -1.09, "S10": -1.07, "S11": -1.34}, "mean_basin_volumes_Å3": {"Ag": 20.1, "Si": 5.8, "S": 24.9}}, "structure": {"cell": {"a": 6.433, "b": 12.389, "c": 13.569, "alpha": 68.7, "beta": 80.06, "gamma": 79.15}, "sites": [["Ag", "2i", 0.0087, 0.2668, 0.3129], ["Ag", "2i", 0.0588, 0.687, 0.4706], ["Ag", "2i", 0.1143, 0.9625, 0.6534], ["Ag", "2i", 0.2051, 0.5852, 0.0357], ["Ag", "2i", 0.2349, 0.4007, 0.8316], ["Ag", "2i", 0.2864, 0.8375, 0.1225], ["Ag", "2i", 0.2851, 0.3615, 0.6297], ["Ag", "2i", 0.3278, 0.0234, 0.9009], ["Ag", "2i", 0.3916, 0.9674, 0.2989], ["Ag", "2i", 0.3367, 0.7308, 0.8108], ["Si", "2i", 0.1938, 0.1793, 0.0639], ["Si", "2i", 0.3024, 0.5137, 0.3021], ["Si", "2i", 0.4845, 0.2094, 0.4604], ["S", "2i", 0.0168, 0.5258, 0.6647], ["S", "2i", 0.0312, 0.3285, 0.1049], ["S", "2i", 0.1053, 0.0175, 0.1782], ["S", "2i", 0.1111, 0.2021, 0.911], ["S", "2i", 0.1945, 0.8639, 0.5141], ["S", "2i", 0.285, 0.1564, 0.609], ["S", "2i", 0.3232, 0.6796, 0.3084], ["S", "2i", 0.3954, 0.1718, 0.3365], ["S", "2i", 0.4704, 0.4962, 0.1577], ["S", "2i", 0.4705, 0.8186, 0.9456], ["S", "2i", 0.4819, 0.3963, 0.4295]], "relaxed_in": "r²SCAN", "starting_structure": "a calculated one from the Materials Project"}, "ground_state": {"method": "r²SCAN", "program": "our DFT code", "energy_above_hull_meV_per_atom": 0, "magnetic_order": "none"}, "notes_on_the_results": {"notes": ["The remaining notes are on the crystal's structure and ground state.", "The crystal's relaxation moved far from the starting structure."]}, "run_times": {"this_property": ["Our DFT code, r²SCAN single point with Bader charges (48 atoms, 48 k-points): 66 s on 16 vCPUs (AMD EPYC)."]}}